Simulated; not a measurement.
{"formula": "LiBaNpSe3", "space_group": "Cmcm", "property": "magnetic ordering temperature, exchange couplings and magnons", "method": {"name": "r²SCAN+rVV10 fit to collinear orders' energies, with a classical Monte Carlo", "program": "The DFT code and UppASD 6.0.2", "known_error": "Our tests had too few crystals with such spins to give its error."}, "notes": ["These values belong to the calculated collinear order, which may well not be the real one, and another order would have others.", "The couplings are from the energies of collinear orders, with the relaxed crystal held. 12 runs were made, in cells of up to 24 atoms. The k-meshes have 32 to 81 points.", "The Curie–Weiss temperature is much rougher than an ordering temperature, and can have the wrong sign where couplings compete.", "With the same couplings, quantum spins S would have mean-field and Curie–Weiss temperatures (S + 1)/S times as large as these classical ones.", "The remaining notes are on the crystal's structure and ground state.", "A partly filled 5f shell has several states in r²SCAN, and a calculation can end in one that is up to 0.1 eV per atom above the lowest, with another gap and another ranking of the magnetic orders.", "The ground state's moments on neptunium are the spins alone, without the orbital moments that spin–orbit coupling brings. The real moments on neptunium, and their order, may be quite different, or they may vanish.", "r²SCAN puts the filled 5f levels of neptunium too high and the empty ones too low, so the real gap may be much wider than r²SCAN's.", "With spin–orbit coupling a gap in r²SCAN+rVV10 is usually too narrow, so it needn't be nearer the real one than the gap without.", "r²SCAN+rVV10 can choose the wrong magnetic order, or give one to a crystal that really has none."], "caution": "Some of these results are doubtful; see the notes after them.", "structure": {"cell": {"a": 4.315, "b": 13.913, "c": 10.956}, "sites": [["Li", "4c", 0, 0.4716, 0.25], ["Ba", "4c", 0, 0.747, 0.25], ["Np", "4a", 0, 0, 0], ["Se", "4c", 0, 0.0709, 0.25], ["Se", "8f", 0, 0.3642, 0.0648]], "relaxed_in": "r²SCAN+rVV10", "starting_structure": "a calculated one from the Open Quantum Materials Database"}, "values": {"curie_temperature_K": null}, "ground_state": {"method": "r²SCAN+rVV10", "program": "dft", "energy_above_hull_meV_per_atom": 0, "magnetic_order": "ferromagnetic", "kind_of_order_is_decided_in_this_method": false}, "notes_on_the_results": {"notes": ["Because of the f moments of Np, none of the figures below is given as a value.", "They are fitted to E = −Σ J e·e over pairs of unit vectors, so a positive J favours parallel spins. There are 4 couplings, out to 7.3 Å, which take in those of longer bonds. Of the couplings, 1 is too small to tell from none, and taken as none. The model lacks a coupling between spins two steps apart along a row of neighbours, at 8.6 Å, which no order in a merely doubled cell can show. The fit misses the energies by 0.16 meV per spin, where those energies span 16 meV per spin. So large a misfit could hide weak couplings that matter, so the results are rough. The spins are Np 4.0 μB, by the orders' net moments. Spin–orbit coupling is left out, and the functional describes the f moments of Np badly, so what follows may be far from the truth.", "The chief couplings in meV, each with the first atom's number of such neighbours: Np–Np +5.47 (2 at 4.31 Å), +2.34 (2 at 5.48 Å), −0.16 (4 at 6.97 Å).", "All of one atom's couplings add up to: Np +15.0 meV.", "In the model this order is stable against every small turn, so no spiral, canting or other order lies lower. But the coupling that the model lacks, two steps along a row, can turn such an order into a spiral, and usually lowers the ordering temperature. So a spiral isn't ruled out for the crystal.", "In a classical Monte Carlo (UppASD) it orders at 22 K, against 58 K in mean field. In one direction its order has next to no stiffness, since its layers or chains are hardly coupled or since couplings cancel, and a lone layer or chain of such spins never quite orders. So the Monte Carlo's figure is only an estimate: the temperature at which the order spreads across the finite sample that was simulated, or across one of its layers. Whether and where the real crystal orders would depend on its anisotropy and on quantum fluctuations, which are left out. The Curie–Weiss temperature is +58 K for these classical spins.", "Magnons, by UppASD's linear spin-wave theory without anisotropy: their band is 16 meV wide, and some spins twist almost freely, at least in one direction, so no stiffness is given for the long waves.", "The remaining notes are on the crystal's structure and ground state.", "The magnetic order is undecided, since the lowest states are too close to rank with confidence.", "The gap depends on the order: in r²SCAN+rVV10 and on the same k-points, another state, with opposed spins and no net moment, has a gap that is 0.18 eV wider."]}, "run_times": {"this_property": ["r²SCAN+rVV10 single point, 12 runs (spin-polarised): from 53 s (12 atoms, 81 k-points) to 22 min (24 atoms, 32 k-points) on 16 vCPUs (Intel Xeon), summing to 1.7 h.", "UppASD, classical Heisenberg Monte Carlo temperature scan with the model's ground state and spin waves (2 spins and 8 couplings per cell, supercells of some thousands of spins): 20 s on 16 vCPUs (AMD EPYC).", "Together these used 27 vCPU-hours."]}}